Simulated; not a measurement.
{"formula": "CH3O3", "space_group": "P2_1/c", "property": "relaxed structure and formation energy", "method": {"name": "r²SCAN+rVV10", "program": "dft", "known_error": "On molecular and organic crystals with hydrogen in our tests, none with a Hubbard U, it put 14 formation energies 0.1 eV per atom below their measured enthalpies, and made volumes 5% too small, on average. Its competing phases and elements may have used any of our builds. Put on one zero, their energies agreed within 0.13 meV per atom in nine of ten, but about one magnetic run in fifty ended in another state."}, "notes": ["A learned potential took the relaxation's first steps, and DFT finished it. No distortion of lower symmetry was looked for, except any that an order of spins or orbitals brings, so the crystal may be unstable against one.", "The hull is built from a list of measured and predicted phases of these elements, in the same method. Most of those were relaxed by a learned potential and then loosely by DFT, which in a few left the potential's cell as it was.", "The formation energy leaves out zero-point energy, which matters with so much hydrogen.", "The cohesive energy is relative to free atoms, and not to free molecules.", "A label such as H1 counts that element's sites, in the structure's order.", "The formation energy is relative to graphite, H₂ molecules and O₂ molecules.", "In a crystal of molecules, the gap in r²SCAN+rVV10 was typically 35 to 45% narrower than by G₀W₀ in our tests."], "values": {"formation_energy_eV_per_atom": -1.087, "energy_above_hull_meV_per_atom": 44, "cohesive_energy_eV_per_atom": 4.41, "band_gap_eV": 3.82, "gap_is_direct": true, "least_direct_gap_eV": 3.82, "density_g_per_cm3": 1.82, "volume_Å3_per_atom": 8.2, "magnetic_order": "none", "dimensions_of_bonding": 0, "is_polar": false, "nearest_neighbours_Å": {"H–O": 0.98, "C–O": 1.23}, "neighbours": {"C": "2 O at 1.23 and 1.28 Å (127° apart) and 1 C at 1.54 Å", "H1": "2 O at 1.09 and 1.36 Å (177° apart)", "H2 and H3": "1 O at 0.98 Å, facing 1 O at 1.80 to 1.85 Å (O–H···O 154 to 166°)", "O1": "1 H at 1.09 Å and 1 C at 1.28 Å", "O2": "1 C at 1.23 Å", "O3": "3 H (2 at 0.98 and 1 at 1.36 Å)"}, "lowest_mixture_of_other_formulas": [{"formula": "H2O", "space_group": "R-3", "share_of_atoms": 0.643, "formation_energy_eV_per_atom": -1.067, "structure_is_from": "the Materials Project"}, {"formula": "CO2", "space_group": "Pa-3", "share_of_atoms": 0.321, "formation_energy_eV_per_atom": -1.384, "structure_is_from": "the Materials Project"}, {"formula": "C", "share_of_atoms": 0.036}], "energy_above_that_mixture_meV_per_atom": 44}, "measured": ["Measured at 100 K: a = 6.102 Å, b = 3.497 Å, c = 11.857 Å and β = 103.92° (Martin and Pinkerton, Acta Crystallographica B, 1998; COD 2105667). The relaxed volume is 6.5% smaller. In the measured cell, the relaxed fractional coordinates put every atom within 0.08 Å of its measured place.", "Measured: formation enthalpy -1426 kJ/mol for C2H6O6, or -1.056 eV/atom (298 K, combustion calorimetry).", "Measured: formation enthalpy -1426 kJ/mol for C2H6O6 (298 K, combustion calorimetry).", "Measured: volume 8.77 Å³/atom (diffraction).", "Measured: volume 8.73 Å³/atom (100 K, diffraction)."], "structure": {"cell": {"a": 6.061, "b": 3.359, "c": 11.635, "beta": 104.27}, "sites": [["C", "4e", 0.0977, 0.0616, 0.053], ["H", "4e", 0.2056, 0.0322, 0.2277], ["H", "4e", 0.3104, 0.207, 0.391], ["H", "4e", 0.4971, 0.5359, 0.8508], ["O", "4e", 0.0673, 0.5532, 0.653], ["O", "4e", 0.2601, 0.2527, 0.0363], ["O", "4e", 0.3729, 0.1528, 0.3225]], "relaxed_in": "r²SCAN+rVV10", "before_relaxation": {"source": "a measured one from the Crystallography Open Database", "space_group": "P2_1/c", "cell": {"a": 6.102, "b": 3.497, "c": 11.857, "beta": 103.92}, "sites": [["C", "4e", 0.097, 0.0588, 0.052], ["H", "4e", 0.1994, 0.0217, 0.2228], ["H", "4e", 0.309, 0.1968, 0.3873], ["H", "4e", 0.4924, 0.5454, 0.8505], ["O", "4e", 0.0649, 0.5559, 0.6501], ["O", "4e", 0.2576, 0.2425, 0.0363], ["O", "4e", 0.37, 0.1313, 0.3215]]}}, "notes_on_the_results": {"notes": ["Its volume ends 7% smaller than in the measured structure from which it began. The calculation leaves out thermal and zero-point expansion.", "The strongest bonds, judged by their lengths, form separate C₂H₆O₆ groups, and the shortest contact between those is H–O at 1.80 Å. Between atoms other than H it is O–O at 2.76 Å.", "Another structure of this formula, one from the Materials Project in space group P2_1/c too, made of separate C₂H₂O₄ and H₂O groups, lies 12 meV per atom above the crystal.", "No moments survive from a start with parallel spins.", "The band gap is direct, at the zone-boundary point k = (0.5, 0, 0). Here k is in the reciprocal axes of the conventional cell."]}, "run_times": {"relaxation_and_ground_state": ["r²SCAN+rVV10 single point (28 atoms, 40 k-points, spin-polarised): 15 s on 4 vCPUs (Intel Xeon Platinum 8488C).", "r²SCAN+rVV10 relaxation (28 atoms, 40 k-points, 13 steps): 31 s on 4 vCPUs (Intel Xeon Platinum 8488C).", "r²SCAN+rVV10 relaxation (28 atoms, 180 k-points, 2 steps): 8 s on 16 vCPUs (AMD EPYC).", "r²SCAN+rVV10 single point with band energies, 2 runs (28 atoms, 40 k-points): 6 s (bands at 92 k-points) and 7 s (bands at 10 k-points) on 16 vCPUs (AMD EPYC).", "Together these used 8.7 vCPU-minutes."]}}